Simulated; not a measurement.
{"formula": "Ba5SrO6", "space_group": "C2/m", "property": "dielectric response", "method": {"name": "r²SCAN perturbation theory, at 0 K", "program": "dft", "known_error": "In our tests against measurements, in r²SCAN, electronic permittivities of main-group and closed-shell compounds were typically 4% too high (65 crystals), and static ones over 40 were from 6 to 130% too high, the largest worst (8, mostly measured at room temperature)."}, "notes": ["The indices and the reflectance, at normal incidence, hold well below the gap and above the vibrations, and the polarisability is by Clausius and Mossotti's relation.", "Tensors have x along a and y in the plane of a and b, and a Born tensor is that of the atom at its site's listed position, with a row for each direction of the field. An element's sites are numbered in the structure's order.", "The listed frequencies are harmonic, at Γ and transverse, with each degenerate set given once. Stability away from Γ wasn't calculated.", "The remaining notes are on the crystal's structure and ground state.", "The gap in r²SCAN is typically 20 to 30% too narrow, by our tests."], "values": {"static_permittivity": 48.0, "electronic_permittivity": 3.84, "ionic_permittivity": 44.1, "refractive_index": 1.96, "principal_refractive_indices": [1.96, 1.96, 1.96], "birefringence": 0.0, "reflectance_below_the_gap": 0.105, "electronic_polarisability_Å3_per_formula_unit": 28.7, "static_permittivity_tensor": [[48.5, 0, 1.2], [0, 46.6, 0], [1.2, 0, 48.8]], "electronic_permittivity_tensor": [[3.84, 0, 0], [0, 3.84, 0], [0, 0, 3.84]], "born_charges_e": [{"site": "Ba1", "mean": 2.71, "tensor": [[2.7, 0, 0.15], [0, 2.72, 0], [0.15, 0, 2.71]]}, {"site": "Ba2", "mean": 2.71, "tensor": [[2.71, 0, -0.07], [0, 2.69, 0], [-0.07, 0, 2.72]]}, {"site": "Ba3", "mean": 2.73, "tensor": [[2.75, 0, 0], [0, 2.75, 0], [0, 0, 2.69]]}, {"site": "Sr", "mean": 2.41, "tensor": [[2.38, 0, 0.01], [0, 2.38, 0], [0, 0, 2.46]]}, {"site": "O1", "mean": -2.65, "tensor": [[-2.54, 0, -0.15], [0, -2.75, 0], [-0.15, 0, -2.65]]}, {"site": "O2", "mean": -2.67, "tensor": [[-2.73, -0.1, 0.08], [-0.07, -2.62, -0.14], [0.08, -0.14, -2.67]]}], "infrared_active_frequencies_cm-1": [64, 64, 75, 88, 111, 115, 115, 118, 125, 141, 143, 167, 213, 215, 217, 225, 309, 317], "permittivity_that_each_adds": [0.44, 0.39, 2.02, 3.23, 1.44, 11.8, 11.8, 7.92, 3.34, 0.3, 0.35, 0.08, 0.05, 0.29, 0.26, 0.37, 0.0, 0.04], "other_optical_frequencies_cm-1": [72, 83, 103, 117, 128, 133, 172, 188, 191, 207, 225, 230, 303, 311, 395], "highest_polar_longitudinal_frequency_cm-1": 418}, "structure": {"cell": {"a": 6.717, "b": 11.636, "c": 6.706, "beta": 109.49}, "sites": [["Ba", "2a", 0, 0, 0], ["Ba", "4g", 0, 0.3355, 0], ["Ba", "4h", 0, 0.1672, 0.5], ["Sr", "2d", 0, 0.5, 0.5], ["O", "4i", 0.2611, 0, 0.7452], ["O", "8j", 0.2415, 0.3398, 0.7439]], "relaxed_in": "r²SCAN", "starting_structure": "a calculated one from the Alexandria database"}, "ground_state": {"method": "r²SCAN", "program": "dft", "energy_above_hull_meV_per_atom": 13, "magnetic_order": "none"}, "notes_on_the_results": {"notes": ["Of the 44.1 that the ions add to the mean permittivity, 11.8 comes from the vibration at 115 cm⁻¹ (kinetic energy 78% O and 13% Sr), 11.8 from that at 115 cm⁻¹ (76% O and 21% Ba) and 7.92 from that at 118 cm⁻¹ (55% O, 24% Sr and 21% Ba). The lowest vibration that adds 0.1 or more is at 64 cm⁻¹ (92% Ba), and adds 0.44. The polar vibrations' mean frequency, weighted by what each adds and taken over inverse squares, is 109 cm⁻¹.", "The lowest optical vibration's kinetic energy is 92% Ba, and the highest one's 100% O.", "The structure's symmetry forbids piezoelectricity."]}, "run_times": {"this_property": ["r²SCAN DFPT Γ-point phonons, permittivity and Born charges with their ground state (12 atoms, 4×4×4 k-mesh, further k-points of its own for the field's response): 95 s on 4 vCPUs (Intel Xeon 6975P-C)."]}}